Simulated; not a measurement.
{"material": "A free film of rutile (P4₂/mnm) SnO2 with (100) faces, 6 layers of cations thick, in a 2×1 cell, at its crystal's own lattice, with 1 × (O added as a peroxide) on each face of the cell", "series": ["A free film of rutile (P4₂/mnm) SnO2 with (100) faces, 6 layers of cations thick, in a 2×1 cell, at its crystal's own lattice, with both faces ended alike. What changes is the ending."], "method": "Plane-wave PAW DFT in VASP 6.6.1, with static nuclei and a 600 eV cutoff, on a neutral periodic film of Sn12O26 with 14 Å of vacuum and a dipole correction. It was cut from the crystal's r²SCAN+rVV10 structure (indexed on a cell of 4.748, 4.748 and 3.201 Å at 90.0°, 90.0° and 90.0°), with a face of 6.401 × 4.748 Å at 90.0°. Energies are on a 2×3 k-mesh that is shifted off Γ. Levels are on a 3×4 one with Γ, which can miss a band's edge, and so are HSE06's energies, as differences from r²SCAN+rVV10's. One-shot HSE06 is HSE06's energy and levels on r²SCAN+rVV10's orbitals, without self-consistency. There is no vibrational energy, substrate or electrode. The learned potential PET-MAD, with an electrostatic term of ours, relaxed 369 arrangements of a face on 1 cut of the crystal, with the inside held, and then 30 whole films. With its steps, r²SCAN+rVV10 relaxed 2 structures, and this is the lowest that keeps the phase. The others ended +0.00 eV from it. No larger cell was searched, and no other phase unless the film fell into it. Its cations were cut only as they can be in the face's smallest cell. Every atom was free, with no symmetry. The other functionals' values are single points on that structure and on its crystal's. By our own marks, a film keeps its phase if at most a twentieth of its middle layers' bonds break, as few are new, and as vectors they lie within 0.35 Å of the crystal's on average. A bond that moves by over 1.2 Å counts as broken.", "known_errors": ["We have no measured energy for this sort of ending.", "The crystals' ionisation energies in HSE06, one-shot or self-consistent, against 9 from photoemission on oxides and GaN: 7% off on average (our mark is 10%), and 3 are too large in size; the changes between them are 71% off (mark 50%), and 24 of 27 go the right way. This missed our marks.", "A search with twice the effort, from another seed, found a lower form, by over 0.02 J/m², in 3 of 34 films with an ending or moved ions that keep their phase. The largest gain was 0.09 J/m², or 8% of their mean surface energy.", "The records give the forms so found, but a film with no such start may have missed as much.", "In PBEsol, Quantum ESPRESSO's energies for each area differ from VASP's by 1.1% on average, in 82 of our bare films.", "On average over the 16 of our bare SnO2 films that had both, one-shot HSE06 differs from self-consistent HSE06 by 1.1% in the energy for each area, +0.05 eV (+0.6%) in the ionisation energy and +0.01 eV (+0.5%) in the gap."], "thickness_at_the_crystal's_density_nm": 1.42, "r²SCAN+rVV10_phase": "Of the 36 bonds that its middle has as cut, it has broken 0, and it has made 0 new. As vectors they lie 0.03 Å from the crystal's. The coordination there is 6.0. So it keeps its phase.", "energies": {"about": "The film's energy over that of its crystal and the gases, for the area of its two faces, so it's their mean. The cell takes up 1 O2, as free molecules at 0 K.", "surface_energy_J_per_m2": {"r²SCAN+rVV10": 2.275, "r²SCAN": 2.093, "PBEsol": 1.843, "LDA": 1.988, "one-shot HSE06": 2.047, "spread_as_percent_of_the_main_value": 19}, "the_compound's_usual_phase": "rutile (P4₂/mnm)", "the_film's_energy_over_that_phase's_crystal_and_the_gases_meV_per_cation": {"r²SCAN+rVV10": 719.2, "r²SCAN": 661.7, "PBEsol": 582.6, "LDA": 628.6, "one-shot HSE06": 647.0}, "coverage": "3.29 × (O added as a peroxide) per nm²", "energy_of_the_change_from_the_bare_film_eV": {"for": "each (O added as a peroxide)", "r²SCAN+rVV10": 1.125, "r²SCAN": 1.215, "PBEsol": 1.092, "LDA": 0.856, "one-shot HSE06": 1.333, "methods_agree_on_the_sign": "yes"}}, "r²SCAN+rVV10_stress": {"about": "The film's stress beyond its crystal's, as the mean of its two faces. It's positive where a face would shrink, and x is along the cell's first axis.", "surface_stress_N_per_m": {"xx": 2.18, "yy": 0.02, "xy": -0.1}}, "levels_eV": {"the_top's_vacuum_over_the_bottom's": {"r²SCAN+rVV10": 0.02, "r²SCAN": 0.02, "PBEsol": 0.02, "LDA": 0.02}, "about_the_edges": "Against the vacuum beside each face. The film's own edges are its last filled and first empty levels, wherever in the film they lie. The crystal's edges are those of the bulk, placed by the mean potential at the middle layers' cations, so they leave out surface states and confinement.", "the_film's_own_edges": {"r²SCAN+rVV10": {"top": {"ionisation_energy": 8.03, "electron_affinity": 7.03}, "bottom": {"ionisation_energy": 8.01, "electron_affinity": 7.02}, "gap": 0.99}, "one-shot HSE06": {"top": {"ionisation_energy": 8.99, "electron_affinity": 6.84}, "bottom": {"ionisation_energy": 8.97, "electron_affinity": 6.82}, "gap": 2.15}}, "the_crystal's_edges": {"r²SCAN+rVV10": {"top": {"ionisation_energy": 9.15, "electron_affinity": 7.37}, "bottom": {"ionisation_energy": 9.13, "electron_affinity": 7.35}, "gap": 1.78}, "one-shot HSE06": {"top": {"ionisation_energy": 10.01, "electron_affinity": 7.15}, "bottom": {"ionisation_energy": 9.99, "electron_affinity": 7.13}, "gap": 2.87}}, "change_in_the_crystal's_ionisation_energy_from_the_bare_film_as_the_faces'_mean": {"r²SCAN+rVV10": 0.78, "one-shot HSE06": 0.77, "methods_agree_on_the_sign": "yes"}, "a_triplet's_energy_over_this_state_in_r²SCAN+rVV10": "about 2.6. "}, "r²SCAN+rVV10_structure": {"about": "Coordinations are Hoppe's effective ones, with their weighted bond lengths. An anion's charge is Bader's, with its hydrogens'. A face's anions are those down to 1.2 Å under its outer layer of cations.", "space_group_within_0.05_A": "P1", "its_cut_leaves_two_like_faces": true, "the_crystal": {"coordination": 6.0, "bond_A": 2.061, "bader_charge_e": 2.6, "anions": ["8 O on 3 cations at 2.06 Å, -1.30 e"]}, "layers_of_cations_from_the_top": {"coordination": [5.3, 6.0, 6.0, 6.0, 6.0, 5.3], "bond_A": [2.055, 2.061, 2.061, 2.061, 2.061, 2.056], "bader_charge_e": [2.5, 2.59, 2.6, 2.6, 2.59, 2.5]}, "spacings_between_them_A": [2.395, 2.377, 2.377, 2.377, 2.396], "their_changes_from_the_crystal's_percent": [0.9, 0.1, 0.1, 0.1, 0.9], "each_face's_anions_and_any_foreign_ones_inside": {"top": ["1 O on 2 cations at 1.98 Å, -1.15 e", "2 O on 3 cations at 2.08 Å, -1.27 e", "1 O of a peroxide on 1 cation at 2.02 Å, -0.58 e", "1 O of a peroxide on 2 cations at 2.14 Å, -0.71 e"], "bottom": ["1 O on 2 cations at 1.98 Å, -1.15 e", "2 O on 3 cations at 2.09 Å, -1.27 e", "1 O of a peroxide on 1 cation at 2.02 Å, -0.58 e", "1 O of a peroxide on 2 cations at 2.14 Å, -0.71 e"]}, "cell_A": [[6.401, 0.0, 0.0], [0.0, 4.748, 0.0], [0.0, 0.0, 29.2]], "fractional_positions": {"O": "0.9311 0.5378 0.7609; 0.4931 0.3391 0.7374; 0.0194 0.2758 0.7358; 0.5011 0.7220 0.6745; 0.0049 0.7008 0.6745; 0.7541 0.2020 0.6535; 0.2522 0.2003 0.6510; 0.7538 0.7986 0.5914; 0.2532 0.7980 0.5911; 0.0024 0.2982 0.5716; 0.5044 0.3003 0.5715; 0.5034 0.6950 0.5097; 0.0035 0.6948 0.5094; 0.7534 0.1947 0.4903; 0.2534 0.1951 0.4902; 0.2544 0.8005 0.4283; 0.7523 0.7981 0.4282; 0.0033 0.2981 0.4087; 0.5037 0.2987 0.4085; 0.0023 0.7002 0.3489; 0.5039 0.7018 0.3463; 0.7548 0.2004 0.3254; 0.2511 0.2215 0.3253; 0.7694 0.7739 0.2643; 0.2429 0.8403 0.2622; 0.6826 0.0369 0.2391", "Sn": "0.7438 0.4952 0.7057; 0.2545 0.4840 0.7024; 0.0024 0.9954 0.6224; 0.5044 0.0003 0.6217; 0.2529 0.4968 0.5407; 0.7539 0.4977 0.5405; 0.5038 0.9974 0.4594; 0.0030 0.9972 0.4591; 0.2544 0.5001 0.3781; 0.7523 0.4955 0.3775; 0.0043 0.9839 0.2974; 0.4938 0.9949 0.2941"}}, "run_times": ["a crystal's r²SCAN+rVV10 relaxation in VASP, with steps from PET-MAD (6 atoms): 398 s on 16 vCPUs (AMD EPYC).", "a search of the faces with the learned potential PET-MAD, 5 runs (18 to 38 atoms): 97 to 299 s each on 16 vCPUs (AMD EPYC, Intel Xeon).", "a film's r²SCAN+rVV10 relaxation in VASP, with steps from PET-MAD, 5 runs (18 to 38 atoms): 778 to 4,230 s each on 16 vCPUs (AMD EPYC, Intel Xeon).", "relaxations with the learned potential PET-MAD (38 atoms): 34 s on 8 vCPUs (AMD EPYC).", "a film's single points in VASP, in r²SCAN+rVV10, r²SCAN, PBEsol and the LDA, with Bader's charges by critic2, 2 runs (18 to 38 atoms): 473 to 1,269 s each on 16 vCPUs (AMD EPYC, Intel Xeon).", "a film's r²SCAN+rVV10 single point in VASP, as a triplet (38 atoms): 1,797 s on 16 vCPUs (Intel Xeon).", "a film's one-shot HSE06 single point in VASP, after one in r²SCAN+rVV10, 2 runs (18 to 38 atoms): 584 to 1,435 s each on 16 vCPUs (AMD EPYC).", "a crystal's single points in VASP, in r²SCAN+rVV10, r²SCAN, PBEsol and the LDA, with Bader's charges by critic2, 2 runs (6 to 12 atoms): 265 to 323 s each on 16 vCPUs (AMD EPYC, Intel Xeon).", "a crystal's one-shot HSE06 single point in VASP, after one in r²SCAN+rVV10, 3 runs (6 to 12 atoms): 343 to 631 s each on 16 vCPUs (AMD EPYC).", "a crystal's single points in VASP, in r²SCAN+rVV10, r²SCAN, PBEsol and the LDA, with Bader's charges by critic2 (6 atoms): 162 s on 8 vCPUs (AMD EPYC).", "a molecule's r²SCAN+rVV10 relaxation in VASP, with steps from PET-MAD, and its single points in the other functionals (2 atoms): 832 s on 16 vCPUs (AMD EPYC)."]}